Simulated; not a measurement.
{"formula": "V6NS2", "space_group": "C2/m", "property": "relaxed structure and formation energy", "method": {"name": "r²SCAN", "program": "dft", "known_error": "On magnetic metals in our tests, it missed measured formation enthalpies by 0.08 eV per atom and volumes by 2% on average. Its competing phases and elements may have used any of our builds. Put on one zero, their energies agreed within 0.13 meV per atom in nine of ten, but about one magnetic run in fifty ended in another state."}, "notes": ["A learned potential took the relaxation's first steps, and DFT finished it. No distortion of lower symmetry was looked for, except any that an order of spins or orbitals brings, so the crystal may be unstable against one.", "The hull is built from a list of measured and predicted phases of these elements, in the same method. Most of those were relaxed by a learned potential and then loosely by DFT, which in a few left the potential's cell as it was.", "In our tests the cohesive energies of 22 transition metals missed by 0.4 eV per atom on average, and a compound carries its elements' errors in proportion.", "The states at the Fermi level are averaged over about 0.1 eV.", "A label such as V1 counts that element's sites, in the structure's order.", "The formation energy is relative to bcc V, N₂ molecules and orthorhombic S₈.", "Our list of phases has no other structure of this formula, so none was compared."], "caution": "Some of these results are doubtful; see the notes after them.", "values": {"formation_energy_eV_per_atom": -0.811, "energy_above_hull_meV_per_atom": 147, "cohesive_energy_eV_per_atom": 5.11, "band_gap_eV": 0.0, "states_at_fermi_level_per_eV_per_atom": 0.71, "unenhanced_sommerfeld_coefficient_mJ_per_K2_per_mol_of_atoms": 1.68, "density_g_per_cm3": 5.98, "volume_Å3_per_atom": 11.84, "magnetic_order": "antiferromagnetic", "kind_of_order_is_decided_in_this_method": false, "net_moment_μB_per_formula_unit": 0.0, "dimensions_of_bonding": 3, "is_polar": false, "nearest_neighbours_Å": {"V–N": 1.99, "V–S": 2.35}, "neighbours": {"V1": "1 N at 2.05 Å, 2 S at 2.44 Å and 12 V at 2.63 to 3.20 Å [1 more S at 3.03 Å]", "V2": "3 S (2 at 2.36 and 1 at 2.41 Å) and 11 V at 2.63 to 3.20 Å", "V3": "2 N at 1.99 Å (103° apart), 3 S (1 at 2.35 and 2 at 2.47 Å) and 10 V at 2.47 to 3.13 Å", "N": "6 V (4 at 1.99 and 2 at 2.05 Å) [NV₆ octahedron, angles 77 to 103°]", "S": "8 V at 2.35 to 2.47 Å"}, "lowest_mixture_of_other_formulas": [{"formula": "VS", "space_group": "P6_3/mmc", "share_of_atoms": 0.444, "formation_energy_eV_per_atom": -1.319, "structure_is_from": "the Materials Project"}, {"formula": "V8N", "space_group": "P4_2/mnm", "share_of_atoms": 0.333, "formation_energy_eV_per_atom": -0.387, "structure_is_from": "the Materials Project"}, {"formula": "V2N", "space_group": "P-31m", "share_of_atoms": 0.222, "formation_energy_eV_per_atom": -1.094, "structure_is_from": "the Materials Project"}], "energy_above_that_mixture_meV_per_atom": 147}, "structure": {"cell": {"a": 9.735, "b": 3.127, "c": 7, "beta": 91}, "sites": [["V", "4i", 0.0449, 0, 0.7156], ["V", "4i", 0.3535, 0, 0.567], ["V", "4i", 0.3776, 0, 0.9496], ["N", "2a", 0, 0, 0], ["S", "4i", 0.2643, 0, 0.2437]], "relaxed_in": "r²SCAN", "before_relaxation": {"source": "a calculated one from the Alexandria database", "space_group": "C2/m", "cell": {"a": 9.878, "b": 3.089, "c": 7.028, "beta": 91.12}, "sites": [["V", "4i", 0.0447, 0, 0.7168], ["V", "4i", 0.3537, 0, 0.5674], ["V", "4i", 0.3744, 0, 0.949], ["N", "2a", 0, 0, 0], ["S", "4i", 0.2651, 0, 0.244]]}}, "notes_on_the_results": {"notes": ["Through its 1 N and 2 S, V1 shares edges with 4 V, and corners with 11 V (V–S/N–V 68 to 180°). Through its 3 S, V2 shares edges with 4 V, and corners with 13 V (V–S–V 68 to 137°). Through its 2 N and 3 S, V3 shares edges with 9 V, and corners with 13 V (V–N/S–V 88 to 180°).", "The magnetic order is undecided, since the lowest states are too close to rank with confidence. DFT often gives a metal weak moments that the real one lacks, so this one's may not be real."]}, "run_times": {"relaxation_and_ground_state": ["The learned potential PET-OMat, first guess at the structure, which DFT may not use (9 atoms): 11 s on 4 vCPUs (Intel Xeon).", "r²SCAN single point, 2 runs (9 atoms): 11 s (432 k-points, light settings) and 18 s (96 k-points, spin-polarised) on 4 vCPUs.", "r²SCAN single point, 47 runs: from 8 s to 41 s (both of those: 9 atoms, 432 k-points, spin-polarised, light settings) on 16 vCPUs, summing to 13 min.", "r²SCAN relaxation, 4 runs (9 atoms): from 34 s (864 k-points, 6 steps) to 52 s (384 k-points, spin-polarised, 10 steps) on 16 vCPUs, summing to 2.8 min.", "r²SCAN single point with band energies (9 atoms, 864 k-points, bands at 533 k-points, spin-polarised): 49 s on 16 vCPUs (AMD EPYC).", "Together these used 4.6 vCPU-hours."]}}